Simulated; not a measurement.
{"film": "Ru", "face": "Ru(10-11)", "precursor": "Ru(PhEt)(chd)", "co_reactants": ["CH3OH"], "abbreviations": {"PhEt": "ethylbenzene, C8H10", "chd": "1,3-cyclohexadiene, C6H8", "C6H6": "benzene, C6H6"}, "about": "A calculated cycle of thermal atomic layer deposition (ALD), in growth on one face of the film itself, so it says nothing of nucleation on another material. Its values are calculated, and use a measurement only where they say so. The precursor and the process may never have been tried, and volatility wasn't calculated. * marks an adsorbed species, (g) a gas and (s) a solid. Formulas show which atoms are joined, and no multiple bonds.", "caveat": "In rev-vdW-DF2's tests of this slab with Cl, CO and an adatom, a finer k-mesh than the energies' moved an energy of adsorption by up to 0.02 eV (1.0%), a wider cell (where the site was the same) by 0.008 eV (0.4%), and more held layers by 0.09 eV (4.8%), where the percentages are of those energies' mean size.", "series": ["Thermal ALD on Ru(10-11) with CH3OH, in which the metal's precursor changes", "Thermal ALD on Ru(10-11) from Ru(PhEt)(chd), in which the co-reactant changes", "Thermal ALD from Ru(PhEt)(chd) and CH3OH, in which the film or its face changes"], "conditions": "Ru(PhEt)(chd) at 10 Pa for 2 s, then CH3OH at 100 Pa for 10 s, each followed by 5 s in vacuum.", "method": {"slab": "The slab was cut from the crystal at rev-vdW-DF2's lattice (a = 2.711, c = 4.276 Å), and is 6.5 Å thick, with its lowest 50% of atoms held. In rev-vdW-DF2 its surface energy is 10% above that of the lowest face that was tried, (0001).", "dft": "Plane-wave PAW DFT in our DFT code. Each adsorbed fragment and each step was calculated alone on a slab about 11 to 14 Å wide. Learned potentials proposed poses and paths, and rev-vdW-DF2 gave the structures and the adsorbates' harmonic vibrations. r²SCAN+rVV10, optB88-vdW and RPBE are single points on those. optB88-vdW is close kin to rev-vdW-DF2, so their agreement shows little. RPBE has no dispersion, and can leave a molecule unbound on those structures, which acts as a false barrier to its landing, so its kinetics means little for bulky precursors.", "network": "The steps were listed by rule: the loss of each ligand, the scissions of small fragments, chosen transfers of H and of ligands, and the ways to volatile products. A step outside that list may be faster. A metal complex or silane that any of our cycles doses is taken only in the pose in which it lands, even where a step makes it on the face. Some have a form that is lower by 0.2 to about 2 eV, so such a step can be far too slow. A larger ligand breaks down only by the one or two routes that a rough search with the learned potential PET-MAD found easiest, and takes H in one order. That choice matters: for one Ru precursor, adding other cycles' carbon fragments cut the growth 7 to 600 times, and the precursor's own deposition thousands of times.", "rates": "Harmonic transition-state theory, on the adsorbates' own modes less a saddle's lowest, with those under 50 cm⁻¹ raised to that, and ideal gases with their full entropy. There's no tunnelling, and equivalent paths count once. Diffusion and a molecule's landing in its adsorbed state are assumed to have no barrier. An atom joins or leaves a solid, with no barrier, as a bare adatom. On a flat face a lone one usually lies well above the solid, so the last ligand may leave more easily at a real step or island. A metal atom can also do so with one of the face's O, as at a kink, and in a further run with one halogen. Either can give etching, which may or may not be real. Where DFT's layers of a compound film's own elements, or of Al or Zn, gather into islands, atoms also pass straight between those and the solids, which can speed etching as well as growth, though a step's values are a lone adatom's. Other atoms first have to leave theirs.", "simulation": "Our own mean-field rate equations, with 15 sites a nm² and nothing fitted to measurements, ran from the clean face for up to 100 cycles. Residues can go on building up for thousands, so even a growth that isn't marked as still changing may later fall, or stop. By-products never return, one with a metal, Si or B but no C or H leaves no faster than its vapour pressure in that functional allows (where it isn't also a reactant, and the calculated solids and 100 Pa of O2 can make it up; RPBE's is often many powers of ten above the others', and can give false etching), and the face keeps its structure. In a cycle, residues stay on top and block the face, and a solid that their chemical potentials favour is only noted. The precursor was also run by itself, on the steps that all its cycles on this face share, and once more with its metal's carbides, nitrides, oxides and phosphides free to grow and one atomic layer of the film within reach. Any carbon of its own can also become graphite, with no barrier, in a third such run, and in no other. In those three its own O, and its N except on a nitride, are crowded as its other fragments are. No other solid has a surface of its own, so the model can miss the growth of an oxide that ends a real window. The cycles ended sooner only where they repeated exactly, or were very slow to integrate. Any others are marked as still changing if their deposit varied by over 5% plus 0.005 atoms a nm² in the last 30, unless they swing. A swing's mean can depend on the time steps. Bare foreign adatoms that are under 1e-20 a site name no solid, unless the face also holds islands of them, or bare carbon chains.", "crowding": "A fragment's binding weakens as in DFT's layers of it, or of one with the same two or more atoms other than H, and steeply beyond the densest, which a small cell can make too sharp for a large ligand. Any other, and NH3, is raised by the layer's spreading pressure times its van der Waals footprint, and if it's volatile by at most its binding. Any attraction in DFT's layers is left out, unless single atoms gather into islands. A gas with a calculated vapour pressure counts as volatile above 1e-4 Pa, a sharp switch that can itself start or stop the growth. Only this cycle's own layers lend their curves, so another cycle on this face may crowd the same fragment differently. A molecule that may lie on top of the layer takes almost no room, so one that evaporates slowly can pile up past a layer. A metal complex's saddle is raised as its reactants are, and any other by the mean of its two sides. There are no hydrogen bonds between unlike species, so NH3 and H2O are hindered too much. In 5678 of our rev-vdW-DF2 calculations of a fragment or a saddle in a layer of another, made after this rule was chosen, the mean rise was 0.52 eV, and 0.80 eV by this rule, whose mean error was 0.50 eV (77% of the rises' mean size). 40% of those layers were of O, CO, Cl or F, and 75% on pure metals. A full layer can jam, since a step's products need their whole size in it, which can give a false lack of growth. Growth can be very sensitive to those sizes: making one residue 7% smaller cut one cycle's a hundredfold, and giving fragments that differ only in H their own sizes, in place of one, moved some onsets by over 200 K, in several functionals alike. The model also assumes that H crowds only H, that bare metal atoms crowd only each other, that a co-reactant's own O, N, halogen, Si, B, Al or Zn species crowd only each other (but for O beside a halide or oxide precursor), and that all the rest crowd each other. In DFT's layers those groups do crowd each other. The assumption stands in for a real layer's defects and for reactions on top of it, so the groups' amounts can add up to more than a real face holds. One further run has a single group. Where a layer was calculated in two cells, and its lone fragment binds more strongly in the wider one than in the narrower, that gain is left out, as is any smaller repulsion."}, "checks_against_measurements": ["This model missed our pass mark against published processes (70% of each outcome right, and temperatures within 50 K, better than guessing their median and 75% in order). So did an earlier version, whose cases guided its changes. It ran at its own doses, on flat faces, and is fitted to no case, but wasn't built blind to any. Growth counted, self-limited or not, at any temperature that the paper tried, unless one foreign solid stayed favoured. The figures are rev-vdW-DF2's. Its new cases are too few for a pass. Of 6 processes that grew the metal, it grew it in 3, but all of those are just old cases with one more dose. In 6 that grew an oxide or a nitride, it grew no metal, but nothing else either. For 7 precursors, its temperatures of decomposition were a mean 219 K from the published ones (42% of the absolute temperature; +162 K with its sign), or 120 K (23%; +40 K) if their carbon can become graphite, against 85 K for guessing their median. Many of the published ones are only upper bounds, and one is disputed. On the old cases, which are no test of the changes, it grew the metal in 19 of the 24 that did (RPBE in 4, and rev-vdW-DF2 in 2 if every adsorbate crowds every other), and wrongly in 3 of the 11 that didn't. It was off by 78 K (16%; +58 K) in 18 lowest reported temperatures of growth, against 47 K for guessing, and by 267 K (50%; +255 K) in 8 of decomposition, or 126 K (24%; +37 K) with graphite, against 86 K. Temperatures outside 50 to 650 °C count as those ends, and without graphite 9 of the 15 precursors didn't decompose below 650 °C. Most of the processes that grew the metal burn the ligands of Ru, Rh or Ir, and none confirms the model's growth from a chloride, or of a silicide or an aluminide.", "The model also missed our pass mark on published processes for Co, Cu, Ni, Pt, W and four nitrides, with no silicide or aluminide among them. They were listed beforehand, but the model was then changed after runs on closely related cycles, and a few weren't calculated. In rev-vdW-DF2 it grew the metal in 13 of 15 that did (7 if every adsorbate crowds every other, and 4 in RPBE), though two of those were only a Cu precursor's own decomposition. The count stayed at 13 until more of nitrogen's steps were added, which made it 14, but that came after these results had been seen, so the gain is no test. It grew the metal in just 2 of 12 more that had been set aside as poorer tests. It grew a conducting nitride in 2 of 10 that did, and only from 450 °C. Of 28 that gave an oxide, another nitride or nothing, it wrongly grew the conductor in 11 (4 with that crowding), and nothing in 14. With O₂ or O₃ as the only co-reactant, all 12 processes of Co, Cu, Ni and W really gave oxides, but it gave the metal in 7. It was off by a mean 122 K (23% of the absolute temperature; +89 K with its sign) in 11 lowest reported temperatures of growth, most of all on the nitrides, against 79 K for guessing their median. In 11 temperatures of decomposition, many only bounds and none on Cu or Ni, it was off by 264 K (51%; +264 K), or 135 K (26%; +84 K) with graphite, against 66 K. Those figures count as 650 °C the 2 that didn't grow below that, and the 7 that didn't decompose (1 with graphite).", "Against the tabulated enthalpies of 26 whole reactions of 12 precursors (halides, carbonyls and RuO₄), for each molecule of precursor, the mean absolute error was 1.57 eV (47% of the mean size) in rev-vdW-DF2, 1.59 (47%) in r²SCAN+rVV10, 1.94 (57%) in optB88-vdW and 1.76 (52%) in RPBE. Every one was too far uphill in every method, so the methods' spread doesn't show this error. VASP repeated three of them in all but RPBE, and was a further 0.05 to 0.36 eV uphill (2% to 13% of the error). In rev-vdW-DF2, 93 differences between them of over 0.3 eV (5.1 on average) were 15% off, and 95% had the right sign. So rev-vdW-DF2 missed our pass mark (0.5 eV and 15%). For 3 that burn two precursors' ligands, the mean absolute error was 5.53 eV (8.9% of the mean size) in rev-vdW-DF2, 4.46 (7.1%) in r²SCAN+rVV10, 5.67 (9.1%) in optB88-vdW and 4.88 (7.8%) in RPBE. So rev-vdW-DF2 missed our pass mark (the same).", "Against 15 barriers of small molecules on Ru, Rh, Ir and NiAl, derived from measurements (three are those of functionals that match molecular beams, one of them RPBE), the mean absolute error was 0.41 eV (46% of the mean size) in rev-vdW-DF2, 0.50 (55%) in r²SCAN+rVV10, 0.35 (39%) in optB88-vdW and 0.16 (18%) in RPBE. On average rev-vdW-DF2 put the 7 from the gas 0.56 eV (77%) too low, the 5 splittings on the surface 0.29 eV (31%) too low and the 3 recombinations 0.28 eV (22%) too high. In rev-vdW-DF2, 29 differences between them of over 0.2 eV (0.87 on average) were 58% off, and 86% had the right sign. So rev-vdW-DF2 missed our pass mark (0.2 eV and 25%, with differences under 50% off and 85% right in sign). RPBE met it. Trends between faces are barely tested. No measured case had a halogen, a precursor or a large ligand, or was on Mo or a silicide.", "Against 9 binding energies of H, O and small molecules on Ru, Rh and Ir, derived from measurements, the mean absolute error was 0.33 eV (29% of the mean size) in rev-vdW-DF2, 0.49 (43%) in r²SCAN+rVV10, 0.33 (29%) in optB88-vdW and 0.29 (25%) in RPBE. In rev-vdW-DF2, all of them were too strong. RPBE's error is mostly that of NH₃ and two alkanes, which it binds too weakly or not at all. In rev-vdW-DF2, 7 differences between them of over 0.2 eV (0.61 on average) were 25% off, and 100% had the right sign. So rev-vdW-DF2 missed our pass mark (0.2 eV and 25%, with differences under 50% off and 85% right in sign). Trends between faces are barely tested. No measured case had a halogen, a precursor or a large ligand, or was on Mo or a compound."], "this_network": {"fragments": 92, "steps": {"with a saddle": 118, "with no saddle on their lowest proposed path": 2, "with an estimated top": 3}, "layers": 12}, "how_steps_are_given": "Each functional's list is the reaction energy and the barrier (electronic, in eV), and log10 of the rate constant per second at 200, 300 and 400 °C. All are for the bare face, and count from reactants that lie apart, so crowding changes them. A rate is the constant times each reactant's coverage, and a landing's is for one site at its dose's pressure. The bonds and the prefactor are rev-vdW-DF2's, and the prefactor goes with the electronic barrier at 300 °C. The lists of fastest steps rank only scissions, chosen transfers and desorption, and not additions or most other reverse steps, which may be faster.", "cycle": {"simulation": "rev-vdW-DF2's at 400 °C", "outcome": "no growth of Ru, with solid C favoured", "route": "A closed route for one unit of film, which doesn't run at any useful rate. It's pieced together from the commonest steps in any of that simulation's cycles, with a preference for taking up a co-reactant and for ordinary by-products.", "net": {"reaction": "Ru(PhEt)(chd)(g) + 5/2 CH3OH(g) → Ru(s) + 7 C2H4(g) + 5/2 CO(g)", "electronic energy, and free energy at 200, 300 and 400 °C with each gas at 1 bar, in eV": {"rev-vdW-DF2": [5.58, 0.14, -0.86, -1.85], "r²SCAN+rVV10": [6.12, 0.68, -0.32, -1.31], "optB88-vdW": [5.11, -0.33, -1.34, -2.33], "RPBE": [3.69, -1.75, -2.75, -3.75]}, "agreement": "The functionals agree on the sign at 300 °C, where they differ by up to 2.43 eV, or 184% of its mean size.", "by_other_methods": {"about": "Enthalpy at 298 K, partly from measurement. The gases and the solid's free atoms are in each method, in Gaussians, with rev-vdW-DF2's vibrations. The atoms condense by their elements' measured enthalpies of sublimation (CRC Handbook, 2000), and a compound forms from its elements in rev-vdW-DF2. It has no spin–orbit coupling, whose lowering of a heavy atom would put deposition further downhill. No rate or simulation uses it. Against the tabulated enthalpies of 12 reductions of gaseous halides and oxides by H₂, the mean absolute error was 0.46 eV (20% of the mean size) in ωB97M-V, 0.55 (23%) in ωB97M(2) and 0.35 (15%) in CCSD(T). So ωB97M-V missed our pass mark (0.5 eV and 15%). On the 26 reactions by which the slabs' methods were checked, the mean absolute error was 0.72 eV (21% of the mean size) in ωB97M-V, 0.85 (25%) in ωB97M(2) and 0.32 (9.4%) in CCSD(T). On the 3 that burn ligands, the mean absolute error was 1.68 eV (2.7% of the mean size) in ωB97M-V, 1.68 (2.7%) in ωB97M(2) and 0.32 (2.1%) in CCSD(T) (on the 1 that gave a value). No scored case had Rh or Ir.", "enthalpy_at_25_°C_eV": {"CCSD(T)": 4.11, "ωB97M-V": 3.81, "ωB97M(2)": 4.79}}}, "doses": [{"dose": "Ru(PhEt)(chd)", "sum": "Ru(PhEt)(chd)(g) + 6 CCHCHC* → Ru(s) + CCHC(C)CHC* + 7 C2H4(g) + 9 C2*", "steps": [{"step": "Ru(PhEt)(chd)(g) → Ru(PhEt)(chd)*", "rev-vdW-DF2": [-2.16, 0.0, 3.7, 3.6, 3.6], "r²SCAN+rVV10": [-2.58, 0.0, 3.7, 3.6, 3.6], "optB88-vdW": [-2.11, 0.0, 3.7, 3.6, 3.6], "RPBE": [-0.05, 0.0, -1.2, -1.2, -1.2]}, {"step": "Ru(PhEt)(chd)* → Ru(cyclo[CH2CHCHCHCHCH])(PhEt)* + H*", "note": "Its top is the highest of several saddles.", "rev-vdW-DF2": [-3.46, 0.0, 13.0, 13.1, 13.1], "r²SCAN+rVV10": [-3.8, 0.0, 13.0, 13.1, 13.1], "optB88-vdW": [-3.26, 0.0, 13.0, 13.1, 13.1], "RPBE": [-2.16, 10.9, 11.3, 11.5], "bonds_at_the_saddle": "C–H 1.53 Å", "log10_prefactor": 13.1}, {"step": "Ru(cyclo[CH2CHCHCHCHCH])(PhEt)* → Ru(PhEt)* + cyclo[CH2CHCHCHCHCH]*", "rev-vdW-DF2": [-0.15, 0.26, 10.6, 11.0, 11.3], "r²SCAN+rVV10": [-0.13, 0.25, 10.6, 11.0, 11.3], "optB88-vdW": [-0.28, 0.29, 10.2, 10.7, 11.1], "RPBE": [-0.69, 0.37, 9.4, 10.0, 10.5], "bonds_at_the_saddle": "Ru–C 2.39 Å", "log10_prefactor": 13.3}, {"step": "Ru(PhEt)* → Ru(cyclo[C(CHCH3)CHCHCHCHCH])* + H*", "rev-vdW-DF2": [-0.84, 0.55, 8.3, 9.1, 9.7], "r²SCAN+rVV10": [-1.0, 0.56, 8.3, 9.0, 9.6], "optB88-vdW": [-0.62, 0.64, 7.4, 8.3, 9.0], "RPBE": [-0.03, 0.82, 5.5, 6.8, 7.7], "bonds_at_the_saddle": "C–H 1.55 Å", "log10_prefactor": 13.9}, {"step": "Ru(cyclo[C(CHCH3)CHCHCHCHCH])* → Ru* + cyclo[C(CHCH3)CHCHCHCHCH]*", "rev-vdW-DF2": [-0.2, 0.9, 2.9, 4.3], "r²SCAN+rVV10": [-0.17, 1.2, -0.1, 2.1, 3.7], "optB88-vdW": [-0.23, 1.08, 1.1, 3.1, 4.5], "RPBE": [-0.14, 1.24, -0.6, 1.7, 3.3], "bonds_at_the_saddle": "Ru–C 3.32 Å", "log10_prefactor": 12.6}, {"step": "cyclo[C(CHCH3)CHCHCHCHCH]* → cyclo[C(CHCH2)CHCHCHCHCH]* + H*", "rev-vdW-DF2": [-0.55, 0.36, 10.5, 10.9, 11.2], "r²SCAN+rVV10": [-0.67, 0.34, 10.7, 11.0, 11.3], "optB88-vdW": [0.51, 8.9, 9.6, 10.1], "RPBE": [-0.34, 0.54, 8.6, 9.4, 9.9], "bonds_at_the_saddle": "C–H 1.44 Å", "log10_prefactor": 14.1}, {"step": "cyclo[C(CHCH2)CHCHCHCHCH]* → cyclo[C(CHCH)CHCHCHCHCH]* + H*", "rev-vdW-DF2": [-0.22, 9.8, 10.4, 10.8], "r²SCAN+rVV10": [-0.27, 0.43, 9.7, 10.3, 10.7], "optB88-vdW": [-0.16, 0.46, 9.3, 10.0, 10.5], "RPBE": [-0.16, 0.47, 9.3, 10.0, 10.4], "bonds_at_the_saddle": "C–H 1.63 Å", "log10_prefactor": 14.1}, {"step": "cyclo[C(CHCH)CHCHCHCHCH]* → cyclo[C(CHC)CHCHCHCHCH]* + H*", "rev-vdW-DF2": [-0.43, 0.38, 10.2, 10.7, 11.1], "r²SCAN+rVV10": [-0.52, 0.37, 10.3, 10.8, 11.2], "optB88-vdW": [-0.27, 0.48, 9.1, 9.8, 10.3], "RPBE": [-0.34, 0.47, 9.2, 9.9, 10.4], "bonds_at_the_saddle": "C–H 1.57 Å", "log10_prefactor": 14.0}, {"step": "cyclo[C(CHC)CHCHCHCHCH]* → cyclo[C(CHC)CHCCHCHCH]* + H*", "rev-vdW-DF2": [0.23, 0.83, 6.1, 7.4, 8.2], "r²SCAN+rVV10": [0.18, 0.85, 5.9, 7.2, 8.1], "optB88-vdW": [0.36, 0.96, 4.8, 6.3, 7.3], "RPBE": [0.39, 1.01, 4.3, 5.8, 6.9], "bonds_at_the_saddle": "C–H 1.64 Å", "log10_prefactor": 14.7}, {"step": "cyclo[C(CHC)CHCCHCHCH]* → cyclo[C(CHC)CCCHCHCH]* + H*", "rev-vdW-DF2": [-0.19, 0.62, 7.6, 8.6, 9.3], "r²SCAN+rVV10": [-0.26, 0.63, 7.5, 8.5, 9.3], "optB88-vdW": [-0.15, 0.65, 7.3, 8.4, 9.1], "RPBE": [-0.17, 0.65, 7.3, 8.4, 9.1], "bonds_at_the_saddle": "C–H 1.53 Å", "log10_prefactor": 14.1}, {"step": "cyclo[C(CHC)CCCHCHCH]* → CCHCHCHC(C)CHC*", "rev-vdW-DF2": [-0.38, 1.23, 0.9, 3.1, 4.7], "r²SCAN+rVV10": [-0.47, 1.34, -0.3, 2.2, 3.9], "optB88-vdW": [-0.25, 1.09, 2.3, 4.3, 5.7], "RPBE": [-0.36, 0.73, 6.2, 7.5, 8.5], "bonds_at_the_saddle": "C–C 2.37 Å", "log10_prefactor": 13.9}, {"step": "CCHCHCHC(C)CHC* → CCHC(C)CHCCHC* + H*", "rev-vdW-DF2": [-0.43, 0.83, 5.9, 7.2, 8.1], "r²SCAN+rVV10": [-0.49, 0.88, 5.4, 6.8, 7.8], "optB88-vdW": [-0.35, 0.95, 4.6, 6.1, 7.2], "RPBE": [-0.38, 0.92, 4.9, 6.4, 7.5], "bonds_at_the_saddle": "C–H 1.53 Å", "log10_prefactor": 14.5}, {"step": "CCHC(C)CHCCHC* → CCHC(C)CHC* + CHC*", "rev-vdW-DF2": [-0.15, 0.94, 4.0, 5.7, 6.9], "r²SCAN+rVV10": [-0.25, 0.93, 4.1, 5.7, 6.9], "optB88-vdW": [-0.07, 1.0, 3.3, 5.1, 6.4], "RPBE": [-0.14, 1.03, 3.0, 4.9, 6.2], "bonds_at_the_saddle": "C–C 1.93 Å", "log10_prefactor": 13.9}, {"step": "cyclo[CH2CHCHCHCHCH]* → C6H6* + H*", "rev-vdW-DF2": [-0.8, 0.26, 10.2, 10.6, 10.9], "r²SCAN+rVV10": [-0.92, 0.22, 10.6, 10.9, 11.1], "optB88-vdW": [-0.66, 0.37, 9.1, 9.7, 10.1], "RPBE": [-0.6, 8.5, 9.2, 9.6], "bonds_at_the_saddle": "C–H 1.16 Å", "log10_prefactor": 12.9}, {"step": "C6H6* → cyclo[CCHCHCHCHCH]* + H*", "rev-vdW-DF2": [-0.06, 0.57, 8.3, 9.2, 9.8], "r²SCAN+rVV10": [-0.11, 0.6, 8.0, 8.9, 9.6], "optB88-vdW": [-0.01, 0.61, 7.9, 8.8, 9.5], "RPBE": [-0.03, 0.61, 8.0, 8.9, 9.5], "bonds_at_the_saddle": "C–H 1.63 Å", "log10_prefactor": 14.2}, {"step": "cyclo[CCHCHCHCHCH]* → cyclo[CCCHCHCHCH]* + H*", "rev-vdW-DF2": [-0.23, 0.48, 9.3, 10.0, 10.5], "r²SCAN+rVV10": [-0.28, 0.5, 9.0, 9.8, 10.3], "optB88-vdW": [-0.19, 0.51, 9.0, 9.8, 10.3], "RPBE": [-0.21, 0.5, 9.1, 9.8, 10.4], "bonds_at_the_saddle": "C–H 1.63 Å", "log10_prefactor": 14.2}, {"step": "cyclo[CCCHCHCHCH]* → CCHCHCHCHC*", "rev-vdW-DF2": [-0.62, 1.28, 0.5, 2.8, 4.4], "r²SCAN+rVV10": [-0.77, 1.32, 0.1, 2.5, 4.1], "optB88-vdW": [-0.43, 1.34, -0.1, 2.3, 4.0], "RPBE": [-0.54, 1.31, 0.2, 2.6, 4.2], "bonds_at_the_saddle": "C–C 1.86 Å", "log10_prefactor": 14.1}, {"step": "CCHCHCHCHC* → CCHCHCCHC* + H*", "rev-vdW-DF2": [-0.48, 0.25, 11.5, 11.8, 12.0], "r²SCAN+rVV10": [-0.53, 0.26, 11.4, 11.7, 12.0], "optB88-vdW": [-0.44, 0.28, 11.1, 11.5, 11.8], "RPBE": [-0.46, 0.27, 11.3, 11.7, 11.9], "bonds_at_the_saddle": "C–H 1.56 Å", "log10_prefactor": 14.0}, {"step": "CCHCHCCHC* → CHCCHCHC* + C*", "rev-vdW-DF2": [-0.06, 1.31, -0.1, 2.3, 4.0], "r²SCAN+rVV10": [-0.14, 1.35, -0.5, 2.0, 3.7], "optB88-vdW": [0.0, 1.32, -0.2, 2.2, 3.9], "RPBE": [-0.02, 1.3, 0.0, 2.4, 4.1], "bonds_at_the_saddle": "C–C 1.96 Å", "log10_prefactor": 13.9}, {"step": "CHCCHCHC* → CCHCHC* + CH*", "rev-vdW-DF2": [-1.01, 0.57, 7.2, 8.2, 9.0], "r²SCAN+rVV10": [-1.15, 0.56, 7.3, 8.3, 9.0], "optB88-vdW": [-0.9, 0.65, 6.3, 7.5, 8.3], "RPBE": [-0.92, 0.62, 6.7, 7.8, 8.5], "bonds_at_the_saddle": "C–C 1.89 Å", "log10_prefactor": 13.2}, {"step": "CCHCHC* → 2 CHC*", "times": "7", "rev-vdW-DF2": [0.2, 1.47, -1.1, 1.5, 3.4], "r²SCAN+rVV10": [0.11, 1.52, -1.6, 1.1, 3.0], "optB88-vdW": [0.28, 1.5, -1.4, 1.2, 3.1], "RPBE": [0.21, 1.53, -1.7, 1.0, 2.9], "bonds_at_the_saddle": "C–C 2.02 Å", "log10_prefactor": 14.5}, {"step": "CHC* → C2* + H*", "times": "8", "rev-vdW-DF2": [0.4, 1.44, -0.4, 2.0, 3.7], "r²SCAN+rVV10": [0.31, 1.44, -0.4, 2.0, 3.7], "optB88-vdW": [0.47, 1.51, -1.2, 1.3, 3.1], "RPBE": [0.49, 1.49, -1.0, 1.5, 3.3], "bonds_at_the_saddle": "C–H 1.46 Å", "log10_prefactor": 14.6}, {"step": "CH* → C* + H*", "rev-vdW-DF2": [-0.12, 0.9, 5.1, 6.6, 7.6], "r²SCAN+rVV10": [-0.23, 0.88, 5.3, 6.8, 7.8], "optB88-vdW": [-0.03, 1.01, 4.0, 5.7, 6.8], "RPBE": [-0.03, 0.97, 4.4, 6.0, 7.1], "bonds_at_the_saddle": "C–H 1.47 Å", "log10_prefactor": 14.5}, {"step": "CHC* + H* → C2H2*", "times": "7", "rev-vdW-DF2": [0.27, 0.83, 4.2, 5.8, 6.9], "r²SCAN+rVV10": [0.35, 0.93, 3.2, 5.0, 6.2], "optB88-vdW": [0.2, 0.78, 4.8, 6.3, 7.3], "RPBE": [0.2, 0.81, 4.5, 6.0, 7.1], "bonds_at_the_saddle": "C–H 1.49 Å", "log10_prefactor": 13.1}, {"step": "C2H2* + H* → CH2CH*", "times": "7", "rev-vdW-DF2": [0.68, 0.76, 4.7, 6.3, 7.3], "r²SCAN+rVV10": [0.77, 0.88, 3.6, 5.3, 6.4], "optB88-vdW": [0.56, 0.67, 5.8, 7.1, 8.0], "RPBE": [0.54, 0.74, 5.1, 6.5, 7.5], "bonds_at_the_saddle": "C–H 1.52 Å", "log10_prefactor": 13.0}, {"step": "CH2CH* + H* → C2H4*", "times": "7", "rev-vdW-DF2": [0.28, 0.62, 6.2, 7.4, 8.2], "r²SCAN+rVV10": [0.34, 0.69, 5.6, 6.8, 7.7], "optB88-vdW": [0.21, 0.62, 6.3, 7.4, 8.2], "RPBE": [0.24, 0.66, 5.9, 7.1, 8.0], "bonds_at_the_saddle": "C–H 1.53 Å", "log10_prefactor": 12.9}, {"step": "C2H4* → C2H4(g)", "times": "7", "rev-vdW-DF2": [1.64, 1.64, -0.6, 2.4, 4.5], "r²SCAN+rVV10": [1.9, 1.9, -3.4, 0.1, 2.6], "optB88-vdW": [1.51, 1.51, 0.8, 3.6, 5.5], "RPBE": [0.77, 0.77, 8.6, 10.1, 11.0], "log10_prefactor": 16.9}, {"step": "2 C* → C2*", "rev-vdW-DF2": [1.58, 2.15, -9.7, -5.7, -2.9], "r²SCAN+rVV10": [1.73, 2.28, -11.1, -6.9, -3.9], "optB88-vdW": [1.46, 2.12, -9.3, -5.4, -2.7], "RPBE": [1.48, 2.11, -9.3, -5.4, -2.6], "bonds_at_the_saddle": "C–C 1.90 Å", "log10_prefactor": 13.2}, {"step": "Ru* → Ru(s)", "reaction_energy_eV": {"rev-vdW-DF2": -0.82, "r²SCAN+rVV10": -0.86, "optB88-vdW": -0.75, "RPBE": -0.7}}]}, {"dose": "CH3OH", "sum": "CCHC(C)CHC* + 5/2 CH3OH(g) + 9 C2* → 6 CCHCHC* + 5/2 CO(g)", "steps": [{"step": "CCHC(C)CHC* → CCHCCHC* + C*", "rev-vdW-DF2": [-0.12, 1.67, -3.4, -0.4, 1.7], "r²SCAN+rVV10": [-0.23, 1.77, -4.5, -1.3, 1.0], "optB88-vdW": [-0.04, 1.67, -3.4, -0.4, 1.7], "RPBE": [-0.1, 1.66, -3.3, -0.3, 1.8], "bonds_at_the_saddle": "C–C 2.19 Å", "log10_prefactor": 14.3}, {"step": "CCHCCHC* → CHCCHC* + C*", "rev-vdW-DF2": [-0.76, 0.48, 8.2, 9.0, 9.7], "r²SCAN+rVV10": [-0.91, 8.9, 9.6, 10.1], "optB88-vdW": [-0.72, 0.55, 7.4, 8.4, 9.1], "RPBE": [-0.72, 0.55, 7.4, 8.4, 9.2], "bonds_at_the_saddle": "C–C 1.89 Å", "log10_prefactor": 13.3}, {"step": "CHCCHC* → 2 CHC*", "rev-vdW-DF2": [-0.27, 0.92, 4.5, 6.1, 7.3], "r²SCAN+rVV10": [-0.38, 0.92, 4.5, 6.1, 7.3], "optB88-vdW": [-0.16, 0.94, 4.3, 6.0, 7.1], "RPBE": [-0.22, 1.0, 3.7, 5.4, 6.7], "bonds_at_the_saddle": "C–C 2.36 Å", "log10_prefactor": 14.2}, {"step": "CH3OH(g) → CH3OH*", "times": "5/2", "rev-vdW-DF2": [-0.82, 0.0, 5.2, 5.1, 5.1], "r²SCAN+rVV10": [-0.97, 0.0, 5.2, 5.1, 5.1], "optB88-vdW": [-0.85, 0.0, 5.2, 5.1, 5.1], "RPBE": [-0.23, 0.0, 3.9, 3.7, 3.6]}, {"step": "CH3OH* → CH3O* + H*", "times": "5/2", "rev-vdW-DF2": [-0.95, 0.48, 9.3, 9.8, 10.3], "r²SCAN+rVV10": [-1.07, 0.53, 8.8, 9.4, 9.9], "optB88-vdW": [-0.89, 0.53, 8.7, 9.4, 9.9], "RPBE": [-0.69, 0.7, 7.0, 8.0, 8.7], "bonds_at_the_saddle": "O–H 1.27 Å", "log10_prefactor": 14.1}, {"step": "CH3O* → HCHO* + H*", "times": "5/2", "rev-vdW-DF2": [-0.35, 0.73, 6.2, 7.3, 8.1], "r²SCAN+rVV10": [-0.46, 0.73, 6.2, 7.3, 8.1], "optB88-vdW": [-0.21, 0.81, 5.4, 6.6, 7.5], "RPBE": [-0.1, 0.84, 5.1, 6.4, 7.3], "bonds_at_the_saddle": "C–H 1.43 Å", "log10_prefactor": 13.7}, {"step": "HCHO* → HCO* + H*", "times": "5/2", "rev-vdW-DF2": [-0.51, 0.12, 12.6, 12.7, 12.8], "r²SCAN+rVV10": [-0.56, 0.11, 12.7, 12.8, 12.9], "optB88-vdW": [-0.47, 0.15, 12.3, 12.4, 12.6], "RPBE": [-0.48, 0.13, 12.5, 12.6, 12.7], "bonds_at_the_saddle": "C–H 1.53 Å", "log10_prefactor": 13.8}, {"step": "HCO* → CO* + H*", "times": "5/2", "rev-vdW-DF2": [-0.67, 0.53, 9.0, 9.8, 10.4], "r²SCAN+rVV10": [-0.71, 0.48, 9.5, 10.3, 10.8], "optB88-vdW": [-0.6, 0.59, 8.3, 9.2, 9.9], "RPBE": [-0.81, 0.52, 9.1, 9.9, 10.5], "bonds_at_the_saddle": "C–H 1.49 Å", "log10_prefactor": 14.5}, {"step": "C2* + H* → CHC*", "times": "9", "rev-vdW-DF2": [-0.4, 1.03, 2.8, 4.6, 6.0], "r²SCAN+rVV10": [-0.31, 1.13, 1.7, 3.8, 5.3], "optB88-vdW": [-0.47, 1.04, 2.6, 4.5, 5.9], "RPBE": [-0.49, 1.01, 3.0, 4.9, 6.2], "bonds_at_the_saddle": "C–H 1.46 Å", "log10_prefactor": 13.7}, {"step": "CO* → CO(g)", "times": "5/2", "rev-vdW-DF2": [2.19, 2.19, -6.9, -2.9, -0.2], "r²SCAN+rVV10": [2.37, 2.37, -8.8, -4.5, -1.5], "optB88-vdW": [2.07, 2.07, -5.6, -1.8, 0.7], "RPBE": [1.63, 1.63, -0.9, 2.0, 4.0], "log10_prefactor": 16.3}, {"step": "C* + H* → CH*", "rev-vdW-DF2": [0.12, 1.02, 2.8, 4.7, 6.0], "r²SCAN+rVV10": [0.23, 1.9, 4.0, 5.4], "optB88-vdW": [0.03, 1.03, 2.7, 4.6, 5.9], "RPBE": [0.03, 1.0, 3.0, 4.9, 6.2], "bonds_at_the_saddle": "C–H 1.47 Å", "log10_prefactor": 13.7}, {"step": "CH* + C* → CHC*", "rev-vdW-DF2": [1.05, 1.58, -3.8, -0.8, 1.3], "r²SCAN+rVV10": [1.2, 1.72, -5.2, -2.0, 0.2], "optB88-vdW": [0.97, 1.55, -3.5, -0.6, 1.4], "RPBE": [0.96, 1.52, -3.1, -0.3, 1.7], "bonds_at_the_saddle": "C–C 1.92 Å", "log10_prefactor": 13.1}, {"step": "2 CHC* → CCHCHC*", "times": "6", "rev-vdW-DF2": [-0.2, 1.27, -0.8, 1.6, 3.3], "r²SCAN+rVV10": [-0.11, 1.41, -2.3, 0.4, 2.2], "optB88-vdW": [-0.28, 1.22, -0.3, 2.0, 3.6], "RPBE": [-0.21, 1.32, -1.3, 1.1, 2.9], "bonds_at_the_saddle": "C–C 2.02 Å", "log10_prefactor": 12.8}]}]}, "competing_reactions": {"fastest_steps_of_each_reactant_and_ligand": {"Ru(PhEt)(chd)*": [{"step": "Ru(PhEt)(chd)* → Ru(cyclo[CH2CHCHCHCHCH])(PhEt)* + H*", "values": "as above"}, {"step": "Ru(PhEt)(chd)* → Ru(cyclo[C(CHCH3)CHCHCHCHCH])(chd)* + H*", "rev-vdW-DF2": [-3.48, 0.44, 10.0, 10.6, 11.0], "r²SCAN+rVV10": [-3.83, 0.34, 11.1, 11.5, 11.7], "optB88-vdW": [-3.29, 0.6, 8.4, 9.2, 9.8], "RPBE": [-2.03, 0.86, 5.6, 6.9, 7.9], "bonds_at_the_saddle": "C–H 1.45 Å", "log10_prefactor": 14.5}, {"step": "Ru(PhEt)(chd)* → Ru(chd)* + PhEt*", "note": "Its top isn't a converged saddle, but is held where a learned potential's was.", "rev-vdW-DF2": [-3.18, 0.84, 5.0, 6.4, 7.4], "r²SCAN+rVV10": [-3.48, 0.85, 4.9, 6.3, 7.3], "optB88-vdW": [-3.05, 0.8, 5.4, 6.8, 7.7], "RPBE": [-2.04, 1.13, 1.9, 3.8, 5.2], "log10_prefactor": 13.8}, {"step": "Ru(PhEt)(chd)* → Ru(PhEt)(chd)(g)", "rev-vdW-DF2": [2.16, 2.16, -4.6, -0.6, 2.1], "r²SCAN+rVV10": [2.58, 2.58, -9.0, -4.3, -1.0], "optB88-vdW": [2.11, 2.11, -4.0, -0.2, 2.5], "RPBE": [0.05, 0.05, 13.0, 13.1, 13.1], "log10_prefactor": 18.4}], "CH3OH*": [{"step": "CH3OH* → CH3O* + H*", "values": "as above"}, {"step": "CH3OH* → CH3OH(g)", "rev-vdW-DF2": [0.82, 0.82, 7.9, 9.2, 10.2], "r²SCAN+rVV10": [0.97, 0.97, 6.3, 7.9, 9.0], "optB88-vdW": [0.85, 0.85, 7.6, 9.0, 9.9], "RPBE": [0.23, 0.23, 13.0, 13.1, 13.1], "log10_prefactor": 16.5}, {"step": "CH3OH* → CH2OH* + H*", "rev-vdW-DF2": [-0.46, 0.52, 7.8, 8.5, 9.0], "r²SCAN+rVV10": [-0.6, 0.51, 7.9, 8.6, 9.0], "optB88-vdW": [-0.29, 0.62, 6.7, 7.6, 8.2], "RPBE": [-0.1, 0.74, 5.5, 6.6, 7.4], "bonds_at_the_saddle": "C–H 1.47 Å", "log10_prefactor": 13.1}], "PhEt*": [{"step": "PhEt* → cyclo[C(CHCH3)CHCHCHCHCH]* + H*", "rev-vdW-DF2": [-0.63, 0.11, 12.7, 12.8, 12.8], "r²SCAN+rVV10": [-0.69, 0.09, 12.9, 13.0, 13.0], "optB88-vdW": [-0.63, 0.17, 12.0, 12.2, 12.4], "RPBE": [-0.51, 0.22, 11.6, 11.8, 12.0], "bonds_at_the_saddle": "C–H 1.44 Å", "log10_prefactor": 13.7}, {"step": "PhEt* → PhEt(g)", "rev-vdW-DF2": [2.81, 2.81, -11.5, -6.2, -2.5], "r²SCAN+rVV10": [3.26, 3.26, -16.3, -10.2, -5.9], "optB88-vdW": [2.56, 2.56, -8.8, -4.0, -0.6], "RPBE": [0.59, 0.59, 12.1, 13.1, 13.1], "log10_prefactor": 18.5}], "chd*": [{"step": "chd* → cyclo[CH2CHCHCHCHCH]* + H*", "rev-vdW-DF2": [-0.67, 0.0, 13.0, 13.1, 13.1], "r²SCAN+rVV10": [-0.71, 0.03, 13.0, 13.1, 13.1], "optB88-vdW": [-0.68, 0.0, 13.0, 13.1, 13.1], "RPBE": [-0.65, 0.0, 13.0, 13.1, 13.1], "bonds_at_the_saddle": "C–H 1.39 Å", "log10_prefactor": 13.1}, {"step": "chd* → chd(g)", "rev-vdW-DF2": [2.73, 2.73, -10.9, -5.7, -2.2], "r²SCAN+rVV10": [3.18, 3.18, -15.7, -9.7, -5.5], "optB88-vdW": [2.5, 2.5, -8.4, -3.7, -0.4], "RPBE": [0.89, 0.89, 8.7, 10.4, 11.6], "log10_prefactor": 18.3}]}, "the_precursor_alone": {"about": "One dose and purge of the precursor on the clean face at 400 °C, in rev-vdW-DF2's simulation.", "gases_given_off_less_taken_up_per_nm2": {"H2(g)": 9.4, "Ru(PhEt)(chd)(g)": -1.8, "C6H6(g)": 0.75, "cyclo[C(CHCH2)CHCHCHCHCH](g)": 0.19}, "left_on_each_nm2": {"CCHCHC*": 1.4, "CCHC(C)CHCCHC*": 1.2, "CCHC(C)CHC*": 0.6}, "one_of_its_routes": "Ru(PhEt)(chd)(g) → Ru(s) + C6H6(g) + CCHC(C)CHCCHC* + 9/2 H2(g)", "steps": [{"step": "Ru(PhEt)(chd)(g) → Ru(PhEt)(chd)*", "values": "as above"}, {"step": "Ru(PhEt)(chd)* → Ru(cyclo[CH2CHCHCHCHCH])(PhEt)* + H*", "values": "as above"}, {"step": "Ru(cyclo[CH2CHCHCHCHCH])(PhEt)* → Ru(PhEt)* + cyclo[CH2CHCHCHCHCH]*", "values": "as above"}, {"step": "Ru(PhEt)* → Ru(cyclo[C(CHCH3)CHCHCHCHCH])* + H*", "values": "as above"}, {"step": "Ru(cyclo[C(CHCH3)CHCHCHCHCH])* → Ru* + cyclo[C(CHCH3)CHCHCHCHCH]*", "values": "as above"}, {"step": "cyclo[C(CHCH3)CHCHCHCHCH]* → cyclo[C(CHCH2)CHCHCHCHCH]* + H*", "values": "as above"}, {"step": "cyclo[C(CHCH2)CHCHCHCHCH]* → cyclo[C(CHCH)CHCHCHCHCH]* + H*", "values": "as above"}, {"step": "cyclo[C(CHCH)CHCHCHCHCH]* → cyclo[C(CHC)CHCHCHCHCH]* + H*", "values": "as above"}, {"step": "cyclo[C(CHC)CHCHCHCHCH]* → cyclo[C(CHC)CHCCHCHCH]* + H*", "values": "as above"}, {"step": "cyclo[C(CHC)CHCCHCHCH]* → cyclo[C(CHC)CCCHCHCH]* + H*", "values": "as above"}, {"step": "cyclo[C(CHC)CCCHCHCH]* → CCHCHCHC(C)CHC*", "values": "as above"}, {"step": "CCHCHCHC(C)CHC* → CCHC(C)CHCCHC* + H*", "values": "as above"}, {"step": "cyclo[CH2CHCHCHCHCH]* → C6H6* + H*", "values": "as above"}, {"step": "C6H6* → C6H6(g)", "rev-vdW-DF2": [2.67, 2.67, -11.5, -6.5, -3.0], "r²SCAN+rVV10": [3.08, 3.08, -15.8, -10.0, -6.0], "optB88-vdW": [2.39, 2.39, -8.5, -4.0, -0.9], "RPBE": [0.83, 0.83, 8.2, 9.7, 10.8], "log10_prefactor": 17.0}, {"step": "2 H* → H2*, with no saddle by assumption", "times": "9/2", "note": "Many starts of H2* fell apart as they relaxed on the learned potential PET-MAD, so the simulation lets it split and rejoin with no saddle, beside any path that has one. DFT didn't test that.", "reaction_energy_eV": {"rev-vdW-DF2": 0.81, "r²SCAN+rVV10": 0.92, "optB88-vdW": 0.74, "RPBE": 0.74}}, {"step": "H2* → H2(g)", "times": "9/2", "rev-vdW-DF2": [0.53, 0.53, 9.0, 9.9, 10.5], "r²SCAN+rVV10": [0.68, 0.68, 7.4, 8.6, 9.4], "optB88-vdW": [0.47, 0.47, 9.6, 10.4, 10.9], "RPBE": [0.32, 0.32, 11.3, 11.8, 12.1], "log10_prefactor": 14.6}, {"step": "Ru* → Ru(s)", "values": "as above"}]}, "by_thermodynamics": {"about": "Each reactant's most favourable overall reaction by itself or with the film, whatever its rate, among the calculated solids and this network's gases, by rev-vdW-DF2's free energy at 300 °C.", "Ru(PhEt)(chd)": {"reaction": "Ru(PhEt)(chd)(g) → Ru(s) + 19/2 C(s) + 9/2 CH4(g)", "electronic energy, and free energy at 200, 300 and 400 °C with each gas at 1 bar, in eV": {"rev-vdW-DF2": [-5.49, -7.85, -8.28, -8.7], "r²SCAN+rVV10": [-5.65, -8.01, -8.45, -8.86], "optB88-vdW": [-5.65, -8.01, -8.45, -8.86], "RPBE": [-4.7, -7.06, -7.49, -7.91]}, "agreement": "The functionals agree on the sign at 300 °C, where they differ by up to 0.96 eV, or 12% of its mean size."}, "CH3OH": {"reaction": "CH3OH(g) → 1/4 CO2(g) + 3/4 CH4(g) + 1/2 H2O(g)", "electronic energy, and free energy at 200, 300 and 400 °C with each gas at 1 bar, in eV": {"rev-vdW-DF2": [-0.68, -0.99, -1.04, -1.09], "r²SCAN+rVV10": [-0.7, -1.01, -1.06], "optB88-vdW": [-0.68, -0.99, -1.04, -1.1], "RPBE": [-0.78, -1.09, -1.15, -1.2]}}}, "decomposition_in_the_gas": {"method": "Single points in Gaussian bases in our DFT code, on PBE0-D3(BJ) structures, for the single steps that a search with the learned potential OrbMol-v2 found likeliest. Saddles have transition-state theory's rates, and bonds that break without one a ceiling, from rejoining at every collision. The rates are for 10 Pa of the vapour in 100 Pa of N2, and are forward ones alone, so less is lost where the products rejoin. Surfaces, chains and routes of several steps aren't counted, and can be far faster. Against 5 measured rates of silanes' and aluminium alkyls' eliminations at high pressure, the rates were off by a mean factor of 18.1 in ωB97M-V, 19.8 in PBE0-D3(BJ) and 86.0 in r²SCAN-D4. As free-energy barriers, in ωB97M-V, 8 differences between them of over 0.2 eV (0.68 on average) were 29% off, and 100% had the right sign. So ωB97M-V missed our pass mark (tenfold, with differences under 50% off and 85% right in sign). No transition metal's rate was checked, nor the slowing at low pressure. These rates aren't in the simulation.", "Ru(PhEt)(chd)": {"fastest_at_400_°C": "Ru(PhEt)(chd) → Ru(chd) + PhEt", "doubts": ["A cyclic diene can pass its hydrogens to the metal and on to another ligand, or lose them as H2, in several steps, which the total lacks.", "Some of these results are doubtful; see the notes after them."], "log10 of a ceiling on the calculated channels' forward rate per second at 200, 300 and 400 °C": {"ωB97M-V": [-13.6, -7.7, -3.6], "PBE0-D3(BJ)": [-13.3, -7.5, -3.4], "r²SCAN-D4": [-14.1, -8.2, -4.0], "ωB97M(2)": [-19.7, -12.7, -7.9], "CCSD(T)": [-17.2, -10.7, -6.1]}, "notes_on_the_results": {"doubts": ["ωB97M-V's energy of Ru(PhEt)(chd) → Ru(chd) + PhEt is 33 kJ/mol below CCSD(T)'s 346 (both electronic), so the main value is unsure.", "The energy of Ru(PhEt)(chd) → Ru(chd) + PhEt by ωB97M(2) lies 50 kJ/mol outside the other functionals' 311 to 319 (all electronic). Either side may be wrong."]}}, "CH3OH": {"fastest_at_400_°C": "CH3OH → CH3 + OH", "log10 of a ceiling on the calculated channels' forward rate per second at 200, 300 and 400 °C": {"ωB97M-V": [-27.2, -20.1, -15.0], "PBE0-D3(BJ)": [-26.3, -19.3, -14.4], "r²SCAN-D4": [-24.5, -17.9, -13.2], "ωB97M(2)": [-27.5, -20.3, -15.2], "CCSD(T)": [-26.8, -19.7, -14.8]}}}}, "simulated_growth": {"about": "Simulated every 25 °C. Growth is the metal's atoms a nm² in the last cycle, and counts from 0.15. It's unlimited, as in chemical vapour deposition, if it's over 30 or if a dose of the precursor by itself still deposits over a quarter as much after 200 to 1,900 s of it, on the shared steps, which lack any traps or routes that this cycle's add. That deposit may then still be changing, by tenfold or more. What one reactant deposits otherwise is named at about that share, and etching is a net loss of the metal. Such rates assume an endless supply of gas. Self-limited growth needn't be saturated, since the cycle may clear the residues that stop a reactant by itself. A window is where growth is self-limited, the metal's share of the deposit is within 9 at.% of the film's, the precursor doesn't go on depositing with its residues, and no foreign solid is named. One is named only if it's favoured at the end of every dose (in unlimited growth, of the precursor's), among the elements and the incomplete set of compounds, nearly all binary, that were calculated. The face also has to hold over one atom a nm² of each of its foreign elements, even if only in whole ligands, so a solid may be favoured within a window too. Of several, the one that gains most for each of its atoms is named, though another may be more stable. All four functionals put every checked deposition from a halide, a carbonyl or RuO4 too far uphill, by about half of its enthalpy's mean size, so a lack of growth, or etching, may be false even where they agree.", "doubt": "The precursor's carbon has no sink in the model's main runs, so any that stays shuts the face, and limits the growth by assumption. A lack of deposition by the precursor alone, or a window's upper end, is therefore no sign that it's stable. In the other limit, if its carbon can also become graphite with no barrier, which may be too easy, the precursor alone first goes on depositing at 350 °C in rev-vdW-DF2. Only bare C atoms and chains become graphite, so any other fragments can jam the face, and delay that by over 100 K.", "rev-vdW-DF2": {"outcomes": {"50 to 650 °C": "no growth of Ru, with solid C favoured"}, "°C": [100, 150, 200, 250, 300, 350, 400], "Ru in a cycle": [0, 0, 0, 0, 0, 0.0077, 0.0059], "Ru from the precursor alone, with no sink for its carbon": [0, 0, 0, 0, 0, 0.019], "Ru from the precursor alone, if its residues can form solids, and its carbon graphite, with no barrier": [0, 0, 0.0091], "still_changing_in_the_last_cycle": "650 °C", "C left in broken ligands by its first dose": [17], "at_400_°C_where_the_cycles_give_no_growth": {"left_on_each_nm2": {"CCHC(C)CHC*": 1.0, "CCHCHC*": 0.38}, "most_limiting_step": "Ru(PhEt)(chd)* → Ru(cyclo[CH2CHCHCHCHCH])(PhEt)* + H*, in the dose and purge of Ru(PhEt)(chd). Its barrier on the bare face is 0.00 eV. Made ten times faster both ways, it raises the growth a few cycles later from 0.0057 to 0.04, the most of 26 tried that pile up no residue. Over the last 20 of 200 more cycles the mean growth is 0.007 with that haste, and 0.0029 without."}}, "r²SCAN+rVV10": {"outcomes": {"50 to 650 °C": "no growth of Ru, with solid C favoured"}, "°C": [100, 150, 200, 250, 300, 350, 400], "Ru in a cycle": [0.0088, 0, 0, 0, 0, 0, 0], "Ru from the precursor alone, with no sink for its carbon": [0.0054, 0, 0, 0, 0, 0, 0], "Ru from the precursor alone, if its residues can form solids, and its carbon graphite, with no barrier": [0.0054, 0, 0, 0, 0.013, 0.024], "at_400_°C_where_the_cycles_give_no_growth": {"left_on_each_nm2": {"CCHC(C)CHCCHC*": 1.6, "CCHCHC*": 0.94, "CCHC(C)CHC*": 0.6}, "most_limiting_step": "The face is still slowly filling with C, of which the doses remove less than they bring."}}, "optB88-vdW": {"outcomes": {"50 to 550 °C": "no growth of Ru, with solid C favoured"}, "°C": [100, 150, 200, 250, 300, 350, 400], "Ru in a cycle": [0, 0, 0, 0, 0, 0.018], "Ru from the precursor alone, with no sink for its carbon": [0.012, 0, 0, 0, 0, 0, 0.022], "Ru from the precursor alone, if its residues can form solids, and its carbon graphite, with no barrier": [0.012, 0, 0], "still_changing_in_the_last_cycle": "350 to 450 °C", "earlier_cycles_that_did_grow_where_the_last_doesn't,_if_ten_or_more": {"350 °C": 10, "375 °C": 17, "400 °C": 11}, "C left in broken ligands by its first dose": [18], "at_400_°C_where_the_cycles_give_no_growth": {"most_limiting_step": "None was confirmed. Making Ru(PhEt)(chd)* → Ru(cyclo[CH2CHCHCHCHCH])(PhEt)* + H* ten times faster both ways raises the growth a few cycles later from 0.017 to 0.17, the most of 24 tried that pile up no residue, but that gain fades. Over the last 20 of 200 more cycles the mean growth is 0.021 with that haste, and 0.0077 without. No other step was followed so long."}}, "RPBE": {"outcomes": {"50 to 650 °C": "no growth of Ru"}, "°C": [100, 150, 200, 250, 300, 350, 400], "Ru in a cycle": [0, 0, 0, 0.0066, 0.0095, 0.014, 0.018], "Ru from the precursor alone, with no sink for its carbon": [0, 0.0083, 0, 0.0066, 0.0095, 0.014, 0.018], "Ru from the precursor alone, if its residues can form solids, and its carbon graphite, with no barrier": [0, 0.0083, 0, 0.0066, 0.0095, 0.014, 0.018], "at_400_°C_where_the_cycles_give_no_growth": {"most_limiting_step": "Ru(PhEt)(chd)* → Ru(cyclo[CH2CHCHCHCHCH])(PhEt)* + H*, in the dose and purge of Ru(PhEt)(chd). Its barrier on the bare face is 0.42 eV. Made ten times faster both ways, it raises the growth a few cycles later from 0.018 to 0.15, the most of 21 tried that pile up no residue. Over the last 20 of 200 more cycles the mean growth is 0.15 with that haste, and 0.018 without."}}, "rev-vdW-DF2, if every adsorbate crowds every other": {"50 to 625 °C": "no growth of Ru, with solid C favoured", "650 °C": "self-limited growth, with solid C favoured"}}, "one_simulated_cycle": {"about": "Cycle 100 of rev-vdW-DF2's simulation at 400 °C, on each nm². Only the largest amounts are given.", "doses": [{"dose": "Ru(PhEt)(chd)", "gases_given_off_less_taken_up": {"H2(g)": 0.025, "Ru(PhEt)(chd)(g)": -0.0059, "C6H6(g)": 0.0059, "cyclo[C(CHCH2)CHCHCHCHCH](g)": 0.0058}, "left_after_its_purge": {"CCHC(C)CHCCHC*": 1.5, "CCHC(C)CHC*": 1.1, "CCHCHC*": 0.35}}, {"dose": "CH3OH", "gases_given_off_less_taken_up": {"H2(g)": 0.48, "CH3OH(g)": -0.31, "CO(g)": 0.19, "HCHO(g)": 0.12}, "left_after_its_purge": {"CCHC(C)CHCCHC*": 1.5, "CCHC(C)CHC*": 1.0, "CCHCHC*": 0.38}}]}, "simulated_window_up_to_400_°C": {"rev-vdW-DF2": "none", "r²SCAN+rVV10": "none", "optB88-vdW": "none", "RPBE": "none", "agreement": "No functional has one.", "rev-vdW-DF2, if every adsorbate crowds every other": "none"}}